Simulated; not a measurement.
{"formula": "Al9Si2O16(BO3)", "space_group": "Cm", "property": "Raman spectrum", "method": {"name": "harmonic modes at Γ, from force constants, Born charges and Raman tensors by perturbation theory in r²SCAN, with Placzek's formula for a powder's areas at 532 nm and 300 K, off resonance", "program": "The DFT code for the Raman tensors for the vibrations, the Born charges and the permittivity for the crystal's structure, with our own scripts for the modes, their symmetries and their areas", "known_error": "In our tests on 40 insulators, half of 110 measured Raman lines were met within 1.4%, and nine in ten within 7%; the line of largest area was the one that is measured strongest in 8 of 10 crystals (whose spectra we took from memory), and no efficiency was set against a measured one."}, "notes": ["Strongest means of largest area. Widths aren't calculated, and a narrow line may stand taller.", "Only a few kinds of bond are examined in naming a mode's motion, so it may also stretch others.", "Stability away from Γ wasn't calculated.", "The remaining notes are on the crystal's structure and ground state.", "The gap in r²SCAN is typically 20 to 30% too narrow, by our tests."], "caution": "Some of these results are doubtful; see the notes after them.", "values": {"lines_allowed_by_symmetry": 90, "strongest_line_cm-1": 386, "strongest_line_percent_of_area": 6, "strongest_line_efficiency_1e-9_per_cm_per_sr": 1.7, "total_efficiency_1e-9_per_cm_per_sr": 28, "lines": [{"frequency_cm-1": 142, "symmetry": "A′", "area_percent_of_strongest": 21, "kinetic_energy_and_motion": "O 63%, Al 31%"}, {"frequency_cm-1": 158, "symmetry": "A′", "area_percent_of_strongest": 4, "kinetic_energy_and_motion": "O 67%, Al 23%"}, {"frequency_cm-1": 170, "symmetry": "A′", "area_percent_of_strongest": 49, "kinetic_energy_and_motion": "O 68%, Al 26%"}, {"frequency_cm-1": 171, "symmetry": "A″", "area_percent_of_strongest": 15, "kinetic_energy_and_motion": "O 68%, Al 21%"}, {"frequency_cm-1": 195, "symmetry": "A″", "area_percent_of_strongest": 9, "kinetic_energy_and_motion": "O 88%"}, {"frequency_cm-1": 196, "symmetry": "A′", "area_percent_of_strongest": 42, "kinetic_energy_and_motion": "O 82%, Al 16%"}, {"frequency_cm-1": 205, "symmetry": "A″", "area_percent_of_strongest": 1, "kinetic_energy_and_motion": "Al 52%, O 41%"}, {"frequency_cm-1": 218, "symmetry": "A′", "area_percent_of_strongest": 11, "kinetic_energy_and_motion": "O 51%, Al 41%"}, {"frequency_cm-1": 222, "symmetry": "A″", "area_percent_of_strongest": 4, "kinetic_energy_and_motion": "O 54%, Al 30%"}, {"frequency_cm-1": 223, "symmetry": "A′", "area_percent_of_strongest": 37, "kinetic_energy_and_motion": "O 64%, Al 21%"}, {"frequency_cm-1": 236, "symmetry": "A′", "area_percent_of_strongest": 10, "kinetic_energy_and_motion": "O 65%, Al 29%"}, {"frequency_cm-1": 249, "symmetry": "A″", "area_percent_of_strongest": 28, "kinetic_energy_and_motion": "O 65%, Al 33%"}, {"frequency_cm-1": 250, "symmetry": "A′", "area_percent_of_strongest": 98, "kinetic_energy_and_motion": "O 62%, Al 33%"}, {"frequency_cm-1": 257, "symmetry": "A″", "area_percent_of_strongest": 8, "kinetic_energy_and_motion": "Al 55%, O 42%"}, {"frequency_cm-1": 261, "symmetry": "A′", "area_percent_of_strongest": 15, "kinetic_energy_and_motion": "O 52%, Al 45%"}, {"frequency_cm-1": 262, "symmetry": "A″", "area_percent_of_strongest": 3, "kinetic_energy_and_motion": "O 60%, Al 38%"}, {"frequency_cm-1": 262, "symmetry": "A″", "area_percent_of_strongest": 3, "kinetic_energy_and_motion": "O 82%, Al 18%"}, {"frequency_cm-1": 278, "symmetry": "A″", "area_percent_of_strongest": 2, "kinetic_energy_and_motion": "O 70%, Al 25%"}, {"frequency_cm-1": 290, "symmetry": "A′", "area_percent_of_strongest": 7, "kinetic_energy_and_motion": "O 59%, Al 35%"}, {"frequency_cm-1": 301, "symmetry": "A″", "area_percent_of_strongest": 3, "kinetic_energy_and_motion": "Al 71%, O 28%"}, {"frequency_cm-1": 311, "symmetry": "A′", "area_percent_of_strongest": 43, "kinetic_energy_and_motion": "O 61%, Al 28%"}, {"frequency_cm-1": 316, "symmetry": "A″", "area_percent_of_strongest": 3, "kinetic_energy_and_motion": "Al 60%, O 34%"}, {"frequency_cm-1": 323, "symmetry": "A′", "area_percent_of_strongest": 55, "kinetic_energy_and_motion": "O 72%, Al 19%"}, {"frequency_cm-1": 328, "symmetry": "A″", "area_percent_of_strongest": "<1", "kinetic_energy_and_motion": "Al 50%, O 43%"}, {"frequency_cm-1": 340, "symmetry": "A′", "area_percent_of_strongest": 2, "kinetic_energy_and_motion": "O 72%, Al 26%"}, {"frequency_cm-1": 350, "symmetry": "A″", "area_percent_of_strongest": 6, "kinetic_energy_and_motion": "O 58%, Al 41%"}, {"frequency_cm-1": 351, "symmetry": "A′", "area_percent_of_strongest": 5, "kinetic_energy_and_motion": "O 52%, Al 37%"}, {"frequency_cm-1": 359, "symmetry": "A′", "area_percent_of_strongest": 41, "kinetic_energy_and_motion": "O 65%, Al 28%"}, {"frequency_cm-1": 361, "symmetry": "A″", "area_percent_of_strongest": 10, "kinetic_energy_and_motion": "Al 50%, O 48%"}, {"frequency_cm-1": 371, "symmetry": "A″", "area_percent_of_strongest": 7, "kinetic_energy_and_motion": "O 56%, Al 43%"}, {"frequency_cm-1": 371, "symmetry": "A′", "area_percent_of_strongest": 13, "kinetic_energy_and_motion": "Al 51%, O 39%"}, {"frequency_cm-1": 386, "symmetry": "A′", "area_percent_of_strongest": 100, "kinetic_energy_and_motion": "Al 49%, O 47%"}, {"frequency_cm-1": 397, "symmetry": "A′", "area_percent_of_strongest": 33, "kinetic_energy_and_motion": "O 70%, Al 25%"}, {"frequency_cm-1": 397, "symmetry": "A″", "area_percent_of_strongest": 8, "kinetic_energy_and_motion": "O 62%, Al 29%"}, {"frequency_cm-1": 399, "symmetry": "A′", "area_percent_of_strongest": 19, "kinetic_energy_and_motion": "O 67%, Al 29%"}, {"frequency_cm-1": 416, "symmetry": "A′", "area_percent_of_strongest": 63, "kinetic_energy_and_motion": "O 59%, Si 23%, Al 18%"}, {"frequency_cm-1": 425, "symmetry": "A″", "area_percent_of_strongest": 2, "kinetic_energy_and_motion": "O 85%"}, {"frequency_cm-1": 427, "symmetry": "A′", "area_percent_of_strongest": 22, "kinetic_energy_and_motion": "O 66%, Al 29%"}, {"frequency_cm-1": 431, "symmetry": "A′", "area_percent_of_strongest": 63, "kinetic_energy_and_motion": "O 72%, Al 24%"}, {"frequency_cm-1": 433, "symmetry": "A″", "area_percent_of_strongest": 15, "kinetic_energy_and_motion": "O 88%"}, {"frequency_cm-1": 443, "symmetry": "A′", "area_percent_of_strongest": 20, "kinetic_energy_and_motion": "O 61%, Al 23%"}, {"frequency_cm-1": 468, "symmetry": "A′", "area_percent_of_strongest": 12, "kinetic_energy_and_motion": "O 52%, Al 38%"}, {"frequency_cm-1": 472, "symmetry": "A″", "area_percent_of_strongest": 19, "kinetic_energy_and_motion": "O 82%"}, {"frequency_cm-1": 476, "symmetry": "A′", "area_percent_of_strongest": 3, "kinetic_energy_and_motion": "Al 60%, O 35%"}, {"frequency_cm-1": 479, "symmetry": "A″", "area_percent_of_strongest": 11, "kinetic_energy_and_motion": "O 76%, Al 21%"}, {"frequency_cm-1": 495, "symmetry": "A″", "area_percent_of_strongest": "<1", "kinetic_energy_and_motion": "O 72%, Al 25%"}, {"frequency_cm-1": 507, "symmetry": "A′", "area_percent_of_strongest": "<1", "kinetic_energy_and_motion": "Al 57%, O 40%"}, {"frequency_cm-1": 521, "symmetry": "A″", "area_percent_of_strongest": 1, "kinetic_energy_and_motion": "O 64%, Al 27%"}, {"frequency_cm-1": 521, "symmetry": "A′", "area_percent_of_strongest": 2, "kinetic_energy_and_motion": "Al 49%, O 43%"}, {"frequency_cm-1": 539, "symmetry": "A′", "area_percent_of_strongest": 4, "kinetic_energy_and_motion": "Al 53%, O 42%"}, {"frequency_cm-1": 548, "symmetry": "A″", "area_percent_of_strongest": 2, "kinetic_energy_and_motion": "O 60%, Al 37%"}, {"frequency_cm-1": 561, "symmetry": "A′", "area_percent_of_strongest": 6, "kinetic_energy_and_motion": "Al 66%, O 31%"}, {"frequency_cm-1": 576, "symmetry": "A″", "area_percent_of_strongest": 4, "kinetic_energy_and_motion": "O 66%, Al 32%"}, {"frequency_cm-1": 585, "symmetry": "A″", "area_percent_of_strongest": 4, "kinetic_energy_and_motion": "O 68%, Al 26%"}, {"frequency_cm-1": 587, "symmetry": "A′", "area_percent_of_strongest": 20, "kinetic_energy_and_motion": "Al 48%, O 31%, Si 20%"}, {"frequency_cm-1": 595, "symmetry": "A′", "area_percent_of_strongest": 3, "kinetic_energy_and_motion": "Al 64%, O 29%"}, {"frequency_cm-1": 600, "symmetry": "A″", "area_percent_of_strongest": "<1", "kinetic_energy_and_motion": "O 77%, Al 21%"}, {"frequency_cm-1": 609, "symmetry": "A′", "area_percent_of_strongest": 20, "kinetic_energy_and_motion": "Al 70%, O 24%"}, {"frequency_cm-1": 621, "symmetry": "A″", "area_percent_of_strongest": 9, "kinetic_energy_and_motion": "O 78%, Al 17%"}, {"frequency_cm-1": 630, "symmetry": "A″", "area_percent_of_strongest": 1, "kinetic_energy_and_motion": "O 73%, Al 15%"}, {"frequency_cm-1": 643, "symmetry": "A′", "area_percent_of_strongest": 3, "kinetic_energy_and_motion": "Al 42%, O 32%, Si 24%"}, {"frequency_cm-1": 647, "symmetry": "A′", "area_percent_of_strongest": 3, "kinetic_energy_and_motion": "O 58%, Al 38%"}, {"frequency_cm-1": 653, "symmetry": "A″", "area_percent_of_strongest": 2, "kinetic_energy_and_motion": "O 64%, Al 27%"}, {"frequency_cm-1": 675, "symmetry": "A′", "area_percent_of_strongest": 6, "kinetic_energy_and_motion": "O 55%, B 35%; bends BO₃ groups"}, {"frequency_cm-1": 683, "symmetry": "A′", "area_percent_of_strongest": 15, "kinetic_energy_and_motion": "O 52%, Al 29%"}, {"frequency_cm-1": 714, "symmetry": "A″", "area_percent_of_strongest": 1, "kinetic_energy_and_motion": "O 82%; bends BO₃ groups"}, {"frequency_cm-1": 720, "symmetry": "A′", "area_percent_of_strongest": 4, "kinetic_energy_and_motion": "O 70%, Al 22%"}, {"frequency_cm-1": 738, "symmetry": "A′", "area_percent_of_strongest": 19, "kinetic_energy_and_motion": "O 75%, Al 16%"}, {"frequency_cm-1": 747, "symmetry": "A″", "area_percent_of_strongest": 6, "kinetic_energy_and_motion": "Al 50%, O 41%"}, {"frequency_cm-1": 752, "symmetry": "A′", "area_percent_of_strongest": 11, "kinetic_energy_and_motion": "O 64%, Al 18%, B 17%"}, {"frequency_cm-1": 758, "symmetry": "A′", "area_percent_of_strongest": 10, "kinetic_energy_and_motion": "O 73%, Al 25%"}, {"frequency_cm-1": 764, "symmetry": "A′", "area_percent_of_strongest": 47, "kinetic_energy_and_motion": "O 70%, Al 22%"}, {"frequency_cm-1": 778, "symmetry": "A″", "area_percent_of_strongest": 6, "kinetic_energy_and_motion": "O 54%, Al 46%"}, {"frequency_cm-1": 801, "symmetry": "A′", "area_percent_of_strongest": 14, "kinetic_energy_and_motion": "O 74%, Al 22%"}, {"frequency_cm-1": 842, "symmetry": "A″", "area_percent_of_strongest": 13, "kinetic_energy_and_motion": "O 64%, Al 36%"}, {"frequency_cm-1": 842, "symmetry": "A′", "area_percent_of_strongest": 19, "kinetic_energy_and_motion": "O 81%, Al 17%"}, {"frequency_cm-1": 872, "symmetry": "A′", "area_percent_of_strongest": 9, "kinetic_energy_and_motion": "O 85%"}, {"frequency_cm-1": 886, "symmetry": "A′", "area_percent_of_strongest": 7, "kinetic_energy_and_motion": "O 81%"}, {"frequency_cm-1": 889, "symmetry": "A″", "area_percent_of_strongest": 17, "kinetic_energy_and_motion": "O 70%, Si 29%; stretches Si–O"}, {"frequency_cm-1": 920, "symmetry": "A″", "area_percent_of_strongest": 22, "kinetic_energy_and_motion": "O 60%, Si 40%; stretches Si–O"}, {"frequency_cm-1": 922, "symmetry": "A′", "area_percent_of_strongest": 21, "kinetic_energy_and_motion": "O 81%"}, {"frequency_cm-1": 925, "symmetry": "A′", "area_percent_of_strongest": 37, "kinetic_energy_and_motion": "O 75%, Si 20%; stretches Si–O"}, {"frequency_cm-1": 933, "symmetry": "A′", "area_percent_of_strongest": 93, "kinetic_energy_and_motion": "O 87%"}, {"frequency_cm-1": 941, "symmetry": "A′", "area_percent_of_strongest": 34, "kinetic_energy_and_motion": "O 77%, Si 16%; stretches Si–O"}, {"frequency_cm-1": 987, "symmetry": "A′", "area_percent_of_strongest": 33, "kinetic_energy_and_motion": "O 73%, Si 21%; stretches Si–O"}, {"frequency_cm-1": 995, "symmetry": "A′", "area_percent_of_strongest": 50, "kinetic_energy_and_motion": "O 92%; stretches B–O symmetrically"}, {"frequency_cm-1": 1092, "symmetry": "A′", "area_percent_of_strongest": 21, "kinetic_energy_and_motion": "O 75%, Si 22%; stretches Si–O"}, {"frequency_cm-1": 1138, "symmetry": "A′", "area_percent_of_strongest": 20, "kinetic_energy_and_motion": "O 76%, Si 20%; stretches Si–O"}, {"frequency_cm-1": 1232, "symmetry": "A″", "area_percent_of_strongest": 3, "kinetic_energy_and_motion": "B 74%, O 25%; stretches B–O antisymmetrically"}, {"frequency_cm-1": 1359, "symmetry": "A′", "area_percent_of_strongest": 20, "kinetic_energy_and_motion": "B 69%, O 30%; stretches B–O antisymmetrically"}], "optical_modes_by_where_symmetry_allows_them": {"Raman and infrared": "54A′ + 36A″"}, "mean_electronic_permittivity": 2.68}, "structure": {"cell": {"a": 14.981, "b": 5.745, "c": 7.605, "beta": 92.49}, "sites": [["Al", "2a", 0, 0, 0], ["Al", "2a", 0.0448, 0, 0.6464], ["Al", "2a", 0.1971, 0, 0.9845], ["Al", "2a", 0.309, 0, 0.4632], ["Al", "2a", 0.5414, 0, 0.643], ["Al", "4b", 0.1243, 0.2432, 0.3139], ["Al", "4b", 0.3637, 0.2472, 0.7969], ["Si", "2a", 0.4507, 0, 0.1424], ["Si", "2a", 0.6962, 0, 0.9706], ["B", "2a", 0.7701, 0, 0.5111], ["O", "2a", 0.0599, 0, 0.2047], ["O", "2a", 0.0966, 0, 0.8592], ["O", "2a", 0.197, 0, 0.3887], ["O", "2a", 0.2909, 0, 0.8582], ["O", "2a", 0.3799, 0, 0.2914], ["O", "2a", 0.4264, 0, 0.6912], ["O", "2a", 0.5539, 0, 0.2223], ["O", "2a", 0.6158, 0, 0.8258], ["O", "2a", 0.696, 0, 0.4016], ["O", "2a", 0.7934, 0, 0.8804], ["O", "2a", 0.9412, 0, 0.7556], ["O", "4b", 0.0603, 0.2471, 0.5225], ["O", "4b", 0.1942, 0.269, 0.0966], ["O", "4b", 0.308, 0.2905, 0.5681], ["O", "4b", 0.4374, 0.23, 0.0128]], "relaxed_in": "r²SCAN", "starting_structure": "a calculated one from the Materials Project"}, "ground_state": {"method": "r²SCAN", "program": "dft", "energy_above_hull_meV_per_atom": 12, "magnetic_order": "none"}, "notes_on_the_results": {"notes": ["The line at 250 cm⁻¹ is 98% as strong as the strongest, so a small error could make them change places.", "In the vibration at 386 cm⁻¹, with the largest move of an atom taken as 0.1 Å, the first-order changes of length include −0.07 to +0.19 Å for Al–O (1.72 to 2.02 Å long, and changing most at 2.02).", "For the three strongest lines, the sites with at least 15% of the kinetic energy are: Al1 (16%) in the A′ line at 386 cm⁻¹; Al4 (19%) in the A′ line at 250 cm⁻¹; O13 (28%) and O2 (24%) in the A′ line at 933 cm⁻¹. An element's sites are numbered in the structure's order.", "Polar modes are given at their transverse frequencies, with only the Raman area that is scattered within about 15 cm⁻¹ of those. Their longitudinal and oblique waves scatter at other frequencies, up to 1391 cm⁻¹, and are left out of the lines, the total and the shares.", "The structure was relaxed with older ones. The vibrations, the Born charges and the permittivity have the older ones too."]}, "run_times": {"this_property": ["r²SCAN DFPT Γ-point phonons, permittivity and Born charges with their ground state (31 atoms, 36 k-points, further k-points of its own for the field's response): 85 s on 16 vCPUs (AMD EPYC).", "r²SCAN DFPT Raman tensors and χ⁽²⁾ with their ground state (31 atoms, 18 k-points, further k-points of its own for the field's response): 2.3 min on 16 vCPUs (Intel Xeon).", "Together these used 60 vCPU-minutes."]}}